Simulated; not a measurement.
{"formula": "LiICl4", "space_group": "P2_1/c", "property": "band gap", "method": {"name": "HSE06, without phonons or spin–orbit coupling, but for the values that name the coupling", "program": "dft", "known_error": "In our tests on 150 semiconductors to which it gave 1 to 4 eV, HSE06 missed the measured gap by 0.3 eV on average, and was up to about 1 eV too narrow in ionic ones."}, "notes": ["HSE06's band edges were sought on its k-mesh, at points where the ground state's bands lie at or near their edges, and where its own levels pointed to a narrower gap. So a place that symmetry doesn't fix is usually taken from those bands, and is only rough.", "The change that spin–orbit coupling makes to the gap is from HSE06 made self-consistent with it.", "Coordinates of k are in the reciprocal axes of the conventional cell."], "caution": "The crystal's structure or ground state is in some doubt; see the notes after the results.", "structure": {"cell": {"a": 6.989, "b": 4.024, "c": 11.311, "beta": 107.21}, "sites": [["Li", "2a", 0, 0, 0], ["I", "2d", 0.5, 0, 0.5], ["Cl", "4e", 0.1708, 0.2779, 0.8637], ["Cl", "4e", 0.3108, 0.7522, 0.1364]], "relaxed_in": "r²SCAN+rVV10", "starting_structure": "a calculated one from the Alexandria database"}, "values": {"band_gap_eV": 3.16, "gap_type": "indirect", "valence_top_at": "near k = (0.48, 0.19, −0.02)", "conduction_bottom_at": "near k = (0, 0.15, 0)", "least_direct_gap_eV": 3.29, "least_direct_gap_at": "near k = (0, 0.17, 0)", "band_gap_with_spin_orbit_eV": 3.14, "least_direct_gap_with_spin_orbit_eV": 3.27}, "ground_state": {"method": "r²SCAN+rVV10", "program": "dft", "energy_above_hull_meV_per_atom": 34, "band_gap_eV": 2.36, "band_gap_with_spin_orbit_eV": 2.35, "magnetic_order": "none"}, "notes_on_the_results": {"notes": ["The remaining notes are on the crystal's structure and ground state.", "The crystal's relaxation moved far from the starting structure.", "Another structure of this formula, one built by analogy with a form of KICl₄, in space group P2_1/c too but with its atoms arranged differently, lies 17 meV per atom below the crystal."]}, "run_times": {"this_property": ["HSE06 single point with band energies, 2 runs (12 atoms): 16 s (12 k-points, bands at 3 k-points) and 30 s (32 k-points, bands at 9 k-points) on 16 vCPUs (Intel Xeon).", "HSE06+SOC single point with band energies (12 atoms, 12 k-points, bands at 3 k-points): 42 s on 16 vCPUs (AMD EPYC).", "Together these used 23 vCPU-minutes."]}}